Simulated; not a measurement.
{"formula": "Bi2Te3", "space_group": "R-3m", "property": "the cohesive energy", "method": {"name": "diffusion Monte Carlo on cohesion, starting from the crystal as relaxed in r²SCAN+rVV10", "program": "QMCPACK 4.4.0; Quantum ESPRESSO 7.5", "as_run": ["QMCPACK calculated the energy by diffusion Monte Carlo, with the nodes of LDA's orbitals, for the structure that r²SCAN+rVV10 relaxed, and moved no atom."], "by_quantity": ["cohesive energy: diffusion Monte Carlo"], "in_general": "Fixed-node diffusion Monte Carlo on LDA's orbitals with ccECP pseudopotentials, extrapolated from two supercells and two time steps, without vibrations or spin–orbit coupling. In our tests this set-up missed twelve simple crystals' measurements without zero-point energy (Goldzak et al., 2022) by 0.05 eV per atom on average and 0.12 at most. r²SCAN's average was 0.06. This set-up missed some compounds of Ti or later groups' metals by up to 0.8. Quantum ESPRESSO gives the crystal's orbitals and size corrections, and QMCPACK its energy. The free atoms are QMCPACK's on PySCF's orbitals, or PySCF's alone for H, Li, Be, Na and Mg. Our own scripts extrapolate the energies.", "caveats": ["In our tests, compounds of Ga, Ge, In, Sn, Pb and Bi, whose pseudopotentials have the outer d shell in the core, were bound from 0.5 eV too strongly to 1.2 too weakly for each such atom, so the cohesive energy of Bi₂Te₃ may be off by up to 0.48 eV per atom, beyond its error.", "Spin–orbit coupling, which is left out, lowers the free atoms by about 0.52 eV per atom, by measured or calculated levels, so the cohesive energy of Bi₂Te₃ is too high by up to about that much, here and in a functional alike.", "The error is that of the walks' statistics and of the extrapolation from two supercells to an endless crystal, with an allowance for the fixed nodes and the pseudopotentials. That allowance, 0.06 eV per atom, mostly cancels between two forms of one formula. But a run scatters by about 0.02, or about its statistical error where that is larger, and such scatter doesn't cancel."]}, "notes": ["QMCPACK calculated the energy by diffusion Monte Carlo, with the nodes of LDA's orbitals, for the structure that r²SCAN+rVV10 relaxed, and moved no atom.", "The error is that of the walks' statistics and of the extrapolation from two supercells to an endless crystal, with an allowance for the fixed nodes and the pseudopotentials. That allowance, 0.06 eV per atom, mostly cancels between two forms of one formula. But a run scatters by about 0.02, or about its statistical error where that is larger, and such scatter doesn't cancel. The statistical error is a chosen aim, which longer walks would lower."], "values": {"cohesive_energy_by_diffusion_Monte_Carlo_in_eV_per_atom": 2.67, "correction_by_diffusion_Monte_Carlo_to_the_cohesive_energy_in_eV_per_atom": null}, "structure": {"cell": {"a": 4.393, "c": 31.47}, "sites": [["Bi", "6c", 0, 0, 0.3982], ["Te", "3a", 0, 0, 0], ["Te", "6c", 0, 0, 0.2141]], "relaxed_in": "r²SCAN+rVV10", "starting_structure": "a measured one from the Crystallography Open Database"}, "notes_on_the_results": {"notes": ["Cohesive energy by diffusion Monte Carlo: 2.67 ± 0.10 eV per atom, from free atoms with the same pseudopotentials, without zero-point motion.", "r²SCAN+rVV10 itself gives 2.79 eV per atom. The difference, −0.12, doesn't count as a correction, since this set-up may have a larger error for such a compound.", "The walks were in supercells of 10 and 45 atoms at a time step of 0.025 Ha⁻¹, and in the smaller at 0.05 too. Their cohesive energies were first corrected in LDA, by +0.803 and −0.059 eV per atom for their k-points, and by −0.505 and −0.112 for their size, after Kwee, Zhang and Krakauer (2008). The extrapolation to an endless crystal then changes the larger's by +0.064, and that to no time step by −0.022. The walks' statistics alone give an error of 0.030. In our tests, compounds of Ga, Ge, In, Sn, Pb and Bi, whose pseudopotentials have the outer d shell in the core, were bound from 0.5 eV too strongly to 1.2 too weakly for each such atom, so the cohesive energy of Bi₂Te₃ may be off by up to 0.48 eV per atom, beyond its error. Spin–orbit coupling, which is left out, lowers the free atoms by about 0.52 eV per atom, by measured or calculated levels, so the cohesive energy of Bi₂Te₃ is too high by up to about that much, here and in a functional alike."], "on_the_method": {"uncertainty_of_the_calculation": {"cohesive energy": "0.1 eV per atom"}}}, "run_times": {"this_calculation": ["Quantum ESPRESSO, LDA ground states without and with the KZK finite-size correction (5 atoms, 72 k-points, 100 Ry cutoff): 54 s on 16 vCPUs (AMD EPYC)."]}}